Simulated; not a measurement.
{"material": "amorphous SiO₂/largely crystalline HfO₂ with an oxide layer of 50% Mg and 50% U", "family": "dipole layers between amorphous silica and largely crystalline hafnia", "design": {"dopant": "U", "codopant": "Mg", "share": 50}, "added_cations_1e14_per_cm2": {"Mg": 3.63, "U": 3.63}, "method": "Learned potentials made this structure. NEP89 quenched the two films, and PET-MAD relaxed them, and then, with every mass set to 25 u, melted the middle of the stack at 5000 K, held it at 3200 K for 4.5 ps, cooled it to 1400 K in 9 ps and then to 100 K, and relaxed it. r²SCAN at 500 eV (PAW, Γ point, dipole correction) then relaxed it for up to 12 steps, towards 0.12 eV/Å. Atoms tagged 0 stayed where the potentials put them, and those tagged 2 moved as one body. The undoped stacks' and crystalline oxides' values were calculated beforehand in the DFT code, with the same PAW files. A threshold shift is the vacuum step of a blank, which is the same stack with a layer of HfO₂, less this stack's.", "check_against_measurements": "This method missed its check: for six elements, differences between mean shifts were 0.32 V off, where 0.25 was allowed and predicting no change gives 0.44. That supports a large change's direction, and not its size. The other quantities are unchecked. No measured shift was compared for U.", "limits": "There is no silicon channel, gate metal or fixed charge, and the layer was put at the interface by hand. The potentials have no explicit long-range electrostatics. PET-MAD's energies favour large dipoles more than r²SCAN's do, so it probably exaggerates differences between layers. The slab's free faces can set its gap. The melt's height is fixed by an assumed volume for each oxide, which the added thickness mostly repeats.", "note": "This is one small glass. Its step scatters from glass to glass by 0.6 to 1.2 V, depending on the layer, so only the mean of many is a prediction. A state's shares are as the DFT code divides it among the atoms, and another division would give other shares.", "zero_of_the_shifts": "The blank only adds HfO₂ to HfO₂, which should shift nothing, yet its vacuum step lies 0.26 ± 0.05 V from that of the stack with no layer, for an unknown cause. So the zero of these shifts is unsure by about that much, and those from the blank were mostly more negative than the measured ones.", "threshold_shift_of_all_cells_V": {"mean": -0.366, "standard_error": 0.068, "cells": 126, "mean_from_the_stack_with_no_layer": -0.092}, "r2SCAN": {"vacuum_step_hafnia_less_silica_eV": -2.38, "slab_gap_eV": 0.468, "highest_filled_state_shares": {"O": 0.95, "Si": 0.04, "Hf": 0.0, "Mg": 0.02, "U": 0.0}, "lowest_empty_state_shares": {"O": 0.12, "Si": 0.0, "Hf": 0.0, "Mg": 0.0, "U": 0.87}, "threshold_shift_V": 0.758, "largest_force_left_eV_per_angstrom": 0.086, "dopants": {"Mg": {"effective_coordination_number": 3.85, "oxygen_bond_angstrom": 2.017, "share_of_its_oxygens_on_Si": 0.5, "share_of_its_oxygens_on_Hf": 0.61}, "U": {"effective_coordination_number": 5.28, "oxygen_bond_angstrom": 2.061, "share_of_its_oxygens_on_Si": 0.14, "share_of_its_oxygens_on_Hf": 0.77}}, "Si_O_Si_bridges": 42, "oxygens_on_one_Si": 13, "O_O_bonds": 0}, "structure_from_the_learned_potentials": {"cell_angstrom": [10.5, 10.5, 29.0], "elements": "O Si O Si O O O Si Si Si Si O O O O O O O Si O O O O O O O O Si Si O O O Si Si Si Si O O O O O Si O Si Si O O Si O O O Si Si Si O O Si O O O O O O O O O O Si Si O O Si O O O O Hf O Hf O Hf O O O O O O O Hf O O O O Hf O Hf Hf Hf Hf Hf O O O O O O O O Hf Hf O O O O O O O O Hf Hf O O Hf O Hf O O Hf O Hf O Hf O O Hf O Hf O Hf Hf O Hf O O O O O Mg O Mg O O O O U O Mg U O U O O O O O U O Mg", "tags": "111000110111011110001100110111010010110011110001111000000001000001000001122112111111121221121221221122221211112111222112122222222112112122121122111111111111111111111111", "positions_angstrom": [[8.093, 9.292, 15.784], [3.641, 2.409, 12.15], [6.892, 2.488, 10.093], [8.991, 2.382, 6.376], [5.299, 9.043, 7.276], [9.316, 6.219, 5.29], [0.524, 1.799, 10.781], [7.711, 9.941, 10.997], [4.609, 7.704, 7.859], [2.657, 5.273, 11.454], [6.702, 1.951, 11.657], [8.503, 0.479, 9.961], [9.418, 9.768, 7.638], [10.065, 7.245, 11.877], [6.915, 5.909, 9.844], [6.453, 8.218, 18.433], [3.565, 5.381, 10.012], [3.86, 3.095, 8.164], [1.38, 1.75, 6.736], [6.755, 5.609, 5.283], [3.126, 3.915, 12.244], [4.889, 7.742, 9.456], [10.026, 8.776, 5.29], [5.055, 3.831, 6.024], [7.943, 1.354, 16.68], [7.09, 8.508, 10.683], [8.08, 2.36, 7.73], [4.837, 8.074, 12.987], [10.068, 5.676, 11.423], [5.392, 7.01, 11.867], [10.437, 7.407, 7.488], [6.376, 0.295, 11.442], [5.292, 5.45, 5.957], [2.692, 6.386, 6.308], [1.722, 2.144, 9.821], [8.342, 5.941, 8.916], [2.797, 6.524, 12.405], [9.514, 5.478, 9.889], [0.071, 2.704, 6.649], [8.96, 0.892, 5.672], [1.898, 3.721, 9.492], [10.354, 8.768, 11.46], [9.185, 4.939, 12.552], [6.944, 8.287, 15.066], [9.948, 10.167, 6.14], [8.339, 5.241, 7.476], [8.464, 3.611, 5.458], [7.581, 1.483, 9.014], [9.05, 9.71, 11.963], [1.161, 9.466, 12.051], [5.264, 2.453, 12.202], [4.161, 2.634, 6.642], [5.199, 0.071, 7.791], [8.218, 5.172, 5.856], [0.951, 0.298, 6.137], [2.693, 2.35, 5.97], [10.4, 7.28, 5.857], [2.547, 5.174, 7.401], [3.906, 0.121, 8.769], [10.388, 8.75, 9.833], [8.208, 7.57, 8.757], [5.4, 6.366, 7.324], [3.919, 6.022, 5.273], [6.625, 0.3, 8.498], [1.715, 1.569, 8.299], [3.141, 1.695, 10.733], [4.995, 1.237, 6.664], [9.597, 8.398, 8.488], [3.162, 4.442, 8.728], [3.12, 7.67, 7.202], [1.366, 6.71, 5.456], [6.109, 7.21, 10.43], [3.526, 8.864, 18.021], [1.984, 9.844, 23.722], [1.985, 6.347, 23.727], [0.417, 2.879, 20.087], [7.135, 2.856, 17.802], [1.982, 2.844, 23.723], [4.448, 1.192, 19.618], [3.113, 2.928, 19.838], [1.982, 10.033, 17.307], [8.133, 5.897, 19.26], [0.717, 8.182, 14.418], [5.607, 6.214, 20.093], [2.669, 0.846, 18.689], [4.389, 4.597, 21.713], [10.278, 1.712, 17.928], [9.638, 4.602, 21.712], [3.134, 8.095, 23.298], [5.241, 9.881, 20.094], [0.344, 9.844, 20.09], [9.642, 8.094, 21.714], [8.3, 7.265, 14.534], [3.131, 1.095, 23.295], [6.909, 1.097, 21.91], [6.784, 6.188, 17.784], [0.548, 9.845, 22.193], [5.799, 6.346, 22.197], [4.242, 7.859, 16.284], [9.799, 8.335, 19.474], [9.635, 1.101, 21.71], [1.664, 4.597, 21.908], [9.675, 9.849, 23.661], [9.673, 2.849, 23.663], [5.702, 9.302, 16.048], [9.676, 6.346, 23.669], [4.666, 6.568, 17.803], [7.83, 4.536, 16.748], [7.031, 10.051, 17.475], [9.538, 4.584, 19.608], [6.913, 4.598, 21.907], [8.934, 7.3, 17.288], [8.338, 2.91, 19.308], [0.245, 6.402, 19.962], [4.385, 1.096, 21.713], [7.236, 6.346, 23.726], [4.426, 9.847, 23.671], [1.687, 1.557, 16.473], [1.654, 6.173, 18.141], [8.38, 1.097, 23.295], [0.364, 4.583, 18.05], [4.426, 6.344, 23.666], [8.385, 8.095, 23.297], [1.668, 8.096, 21.907], [3.131, 4.594, 23.297], [7.232, 2.848, 23.724], [6.916, 8.095, 21.909], [5.795, 2.848, 22.197], [7.234, 9.845, 23.724], [1.57, 2.726, 18.38], [8.53, 9.857, 18.87], [5.796, 9.845, 22.198], [5.714, 4.336, 18.003], [2.999, 6.369, 19.667], [0.546, 2.847, 22.194], [6.856, 4.382, 14.069], [8.383, 4.597, 23.296], [1.66, 1.096, 21.906], [2.168, 10.217, 13.629], [0.548, 6.347, 22.197], [5.579, 2.871, 20.081], [4.686, 7.99, 19.475], [4.391, 8.102, 21.716], [4.422, 2.846, 23.665], [1.042, 5.112, 11.345], [3.064, 1.415, 13.29], [3.916, 9.326, 12.435], [4.165, 10.35, 10.646], [10.161, 5.69, 15.198], [9.556, 1.09, 19.684], [6.263, 8.622, 13.63], [0.329, 0.708, 13.969], [2.833, 4.395, 17.899], [0.08, 9.96, 16.458], [9.998, 7.85, 15.818], [9.675, 3.049, 15.101], [9.82, 1.281, 12.154], [10.104, 1.367, 15.874], [8.039, 2.022, 12.498], [4.245, 4.624, 19.478], [0.801, 8.148, 18.006], [4.076, 7.464, 14.31], [2.793, 9.593, 15.532], [2.274, 6.762, 16.277], [5.822, 1.158, 18.077], [8.467, 4.949, 14.561], [6.296, 6.966, 15.89], [2.232, 6.73, 14.216]]}, "structure_after_r2SCAN": {"cell_angstrom": [10.5, 10.5, 29.0], "elements": "O Si O Si O O O Si Si Si Si O O O O O O O Si O O O O O O O O Si Si O O O Si Si Si Si O O O O O Si O Si Si O O Si O O O Si Si Si O O Si O O O O O O O O O O Si Si O O Si O O O O Hf O Hf O Hf O O O O O O O Hf O O O O Hf O Hf Hf Hf Hf Hf O O O O O O O O Hf Hf O O O O O O O O Hf Hf O O Hf O Hf O O Hf O Hf O Hf O O Hf O Hf O Hf Hf O Hf O O O O O Mg O Mg O O O O U O Mg U O U O O O O O U O Mg", "tags": "111000110111011110001100110111010010110011110001111000000001000001000001122112111111121221121221221122221211112111222112122222222112112122121122111111111111111111111111", "positions_angstrom": [[8.255, 9.607, 15.576], [3.708, 2.503, 12.122], [6.924, 2.504, 10.079], [8.991, 2.382, 6.376], [5.299, 9.043, 7.276], [9.316, 6.219, 5.29], [0.579, 1.803, 10.77], [7.746, 9.961, 10.992], [4.609, 7.704, 7.859], [2.666, 5.316, 11.43], [6.753, 1.99, 11.645], [8.528, 0.495, 9.951], [9.418, 9.768, 7.638], [10.218, 7.298, 11.876], [6.934, 5.899, 9.855], [6.663, 8.528, 18.251], [3.567, 5.393, 9.997], [3.86, 3.095, 8.164], [1.38, 1.75, 6.736], [6.755, 5.609, 5.283], [3.202, 4.008, 12.256], [4.915, 7.738, 9.452], [10.026, 8.776, 5.29], [5.055, 3.831, 6.024], [8.142, 1.683, 16.556], [7.122, 8.534, 10.666], [8.08, 2.36, 7.73], [4.955, 8.195, 12.889], [10.118, 5.737, 11.41], [5.45, 7.05, 11.85], [10.437, 7.407, 7.488], [6.422, 0.334, 11.443], [5.292, 5.45, 5.957], [2.692, 6.386, 6.308], [1.756, 2.167, 9.803], [8.342, 5.941, 8.916], [2.784, 6.624, 12.304], [9.545, 5.535, 9.892], [0.071, 2.704, 6.649], [8.96, 0.892, 5.672], [1.884, 3.746, 9.481], [10.422, 8.824, 11.417], [9.159, 5.083, 12.55], [7.114, 8.549, 14.905], [9.948, 10.167, 6.14], [8.339, 5.241, 7.476], [8.464, 3.611, 5.458], [7.587, 1.481, 8.999], [9.1, 9.726, 11.946], [1.226, 9.593, 11.928], [5.329, 2.525, 12.19], [4.161, 2.634, 6.642], [5.199, 0.071, 7.791], [8.218, 5.172, 5.856], [0.951, 0.298, 6.137], [2.693, 2.35, 5.97], [10.4, 7.28, 5.857], [2.547, 5.174, 7.401], [3.906, 0.121, 8.769], [10.411, 8.763, 9.807], [8.208, 7.57, 8.757], [5.4, 6.366, 7.324], [3.919, 6.022, 5.273], [6.625, 0.3, 8.498], [1.715, 1.569, 8.299], [3.206, 1.786, 10.709], [4.995, 1.237, 6.664], [9.597, 8.398, 8.488], [3.162, 4.442, 8.728], [3.12, 7.67, 7.202], [1.366, 6.71, 5.456], [6.15, 7.229, 10.396], [3.647, 9.118, 17.9], [2.266, 10.138, 23.457], [2.267, 6.64, 23.461], [0.686, 3.192, 19.836], [7.283, 3.129, 17.731], [2.264, 3.137, 23.457], [4.658, 1.47, 19.366], [3.368, 3.226, 19.605], [2.118, 10.279, 17.187], [8.426, 6.302, 19.15], [0.95, 8.462, 14.274], [5.883, 6.499, 19.812], [2.876, 1.156, 18.459], [4.671, 4.89, 21.448], [10.47, 2.05, 17.73], [9.921, 4.896, 21.446], [3.417, 8.389, 23.033], [5.486, 10.186, 19.843], [0.595, 10.1, 19.787], [9.924, 8.388, 21.448], [8.508, 7.579, 14.363], [3.414, 1.388, 23.03], [7.192, 1.391, 21.644], [7.025, 6.529, 17.67], [0.831, 10.138, 21.928], [6.082, 6.64, 21.932], [4.377, 8.132, 16.111], [9.968, 8.595, 19.236], [9.918, 1.394, 21.445], [1.946, 4.89, 21.643], [9.957, 10.142, 23.396], [9.955, 3.142, 23.397], [5.872, 9.536, 15.881], [9.959, 6.64, 23.403], [4.865, 6.89, 17.622], [8.163, 4.819, 16.745], [7.223, 10.348, 17.273], [9.76, 4.872, 19.351], [7.196, 4.891, 21.642], [9.073, 7.65, 17.152], [8.561, 3.201, 19.175], [0.523, 6.692, 19.713], [4.667, 1.389, 21.447], [7.518, 6.639, 23.46], [4.708, 10.141, 23.405], [1.845, 1.861, 16.254], [1.857, 6.455, 17.959], [8.663, 1.39, 23.029], [0.595, 4.871, 17.803], [4.708, 6.637, 23.401], [8.667, 8.389, 23.032], [1.951, 8.389, 21.641], [3.414, 4.887, 23.031], [7.515, 3.142, 23.458], [7.198, 8.388, 21.643], [6.078, 3.141, 21.931], [7.517, 10.138, 23.458], [1.793, 3.019, 18.121], [8.716, 10.161, 18.684], [6.079, 10.139, 21.932], [5.923, 4.674, 17.732], [3.238, 6.628, 19.487], [0.828, 3.14, 21.928], [7.017, 4.486, 14.229], [8.665, 4.89, 23.031], [1.942, 1.389, 21.641], [2.26, 10.288, 13.493], [0.83, 6.641, 21.932], [5.869, 3.139, 19.751], [4.894, 8.298, 19.27], [4.673, 8.395, 21.45], [4.705, 3.139, 23.4], [1.049, 5.062, 11.411], [3.134, 1.506, 13.258], [3.98, 9.418, 12.366], [4.216, 10.44, 10.612], [10.357, 6.044, 15.108], [9.764, 1.361, 19.452], [6.374, 8.801, 13.481], [0.405, 0.874, 13.853], [3.07, 4.692, 17.673], [0.209, 10.248, 16.331], [10.158, 8.156, 15.644], [9.932, 3.369, 14.91], [9.834, 1.33, 12.075], [10.273, 1.652, 15.681], [8.085, 2.07, 12.49], [4.467, 4.925, 19.223], [0.964, 8.4, 17.74], [4.202, 7.578, 14.201], [2.949, 9.796, 15.444], [2.465, 6.999, 16.12], [5.979, 1.423, 17.818], [8.611, 5.2, 14.569], [6.558, 7.204, 15.748], [2.332, 6.824, 14.12]]}, "run_times": ["melt and quench of 2 cells with the learned potential PET-MAD, 64 runs (168 atoms): 2,465 to 4,937 s each on 4 vCPUs (AMD EPYC, Intel Xeon).", "r²SCAN relaxation, 128 runs (168 atoms): 427 to 2,432 s each on 16 vCPUs (AMD EPYC, Intel Xeon).", "HSE06 single point, 4 runs (168 atoms): 837 to 1,033 s each on 16 vCPUs (AMD EPYC)."]}